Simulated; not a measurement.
{"formula": "NH4Cl", "space_group": "P-43m", "property": "the elastic constants, and the bulk, shear and Young's moduli, in a hybrid", "method": {"name": "small strains in a hybrid, starting from the crystal as relaxed in r²SCANh", "program": "dft", "run_in": "r²SCANh", "as_run": ["The DFT code strained the relaxed crystal in r²SCANh. Its stresses are corrected for a coarse k-mesh by runs of r²SCAN."], "in_general": "The crystal is strained slightly along each independent direction, in the hybrid that relaxed it and its own magnetic order. Each cell's atoms are relaxed on a coarse k-mesh, and r²SCAN's change of stress on a fine one corrects for that, except in a magnetic or correlated insulator, or where a strain nearly closes r²SCAN's gap. The moduli are Hill's means at 0 K. The DFT code relaxes the crystal and each strained cell's atoms, and gives the stresses. Our own scripts combine them and fit the constants.", "caveats": ["At room temperature it is cubic, with its NH₄ ions in two orientations at random. This is the cubic form that it takes when cold, in which they all have the same."]}, "notes": ["The DFT code strained the relaxed crystal in r²SCANh. Its stresses are corrected for a coarse k-mesh by runs of r²SCAN."], "values": {"bulk_modulus_in_GPa": 26, "shear_modulus_in_GPa": 14, "Young's_modulus_in_GPa": 36}, "structure": {"cell": {"a": 3.831}, "sites": [["N", "1a", 0, 0, 0], ["H", "4e", 0.155, 0.155, 0.155], ["Cl", "1b", 0.5, 0.5, 0.5]], "relaxed_in": "r²SCANh", "starting_structure": "a calculated one from the Materials Project"}, "notes_on_the_results": {"notes": ["Elastic constants in GPa (atoms relaxed under strains of about 1%): C₁₁ = 47.5, C₁₂ = 15.6, C₄₄ = 13.2.", "A polycrystal, by Hill's mean: bulk modulus 26.3 GPa, shear modulus 14.2 GPa, Young's modulus 36.2 GPa, Poisson's ratio 0.27.", "Held at the hybrid's lattice and not its own, and with its atoms relaxed, r²SCAN gives a bulk modulus of 26.4 GPa and a shear modulus of 14.3 GPa."]}, "run_times": {"this_calculation": ["r²SCAN relaxation in a fixed cell for the elastic constants, 3 runs (6 atoms, 500 k-points): from 6 s (3 steps) to 10 s (5 steps) on 4 vCPUs (AMD EPYC), summing to 25 s.", "r²SCANh relaxation in a fixed cell for the elastic constants, 2 runs (6 atoms, 54 k-points, 3 steps): 4 to 6 s each on 16 vCPUs (AMD EPYC).", "r²SCAN single point for the elastic constants, 4 runs (6 atoms): from 3 s (54 k-points) to 5 s (500 k-points) on 4 vCPUs (Intel Xeon), summing to 15 s.", "Together these used 5.3 vCPU-minutes."]}}